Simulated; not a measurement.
{"formula": "Ba3Sn2Sb4", "space_group": "C2/c", "property": "relaxed structure and formation energy", "method": {"name": "r²SCAN+rVV10", "program": "dft"}, "notes": ["A learned potential took the relaxation's first steps, and DFT finished it. No distortion of lower symmetry was looked for, except any that an order of spins or orbitals brings, so the crystal may be unstable against one.", "The values with spin–orbit coupling rest on a further run, with no atom moved. All the others leave it out.", "The hull is built from a list of measured and predicted phases of these elements, in the same method. Most of those were relaxed by a learned potential and then loosely by DFT, which in a few left the potential's cell as it was.", "A label such as Ba1 counts that element's sites, in the structure's order.", "The formation energy is relative to bcc Ba, grey Sn and rhombohedral Sb."], "caution": "Some of these results are doubtful; see the notes after them.", "structure": {"cell": {"a": 10.497, "b": 19.162, "c": 8.295, "beta": 122.04}, "sites": [["Ba", "4e", 0, 0.0656, 0.25], ["Ba", "4e", 0, 0.3169, 0.25], ["Ba", "4e", 0, 0.5626, 0.25], ["Sn", "8f", 0.1581, 0.1754, 0.8454], ["Sb", "8f", 0.2458, 0.4428, 0.2522], ["Sb", "8f", 0.2459, 0.3053, 0.7615]], "relaxed_in": "r²SCAN+rVV10", "before_relaxation": {"source": "a guess, made by putting other elements into another crystal's structure, and relaxing or resizing it with learned potentials", "space_group": "C2/c", "cell": {"a": 10.568, "b": 19.18, "c": 8.294, "beta": 121.91}, "sites": [["Ba", "4e", 0, 0.0634, 0.25], ["Ba", "4e", 0, 0.3163, 0.25], ["Ba", "4e", 0, 0.5626, 0.25], ["Sn", "8f", 0.1578, 0.1755, 0.8442], ["Sb", "8f", 0.2445, 0.4425, 0.2526], ["Sb", "8f", 0.2465, 0.3059, 0.7617]]}}, "values": {"formation_energy_eV_per_atom": -0.863, "energy_above_hull_meV_per_atom": 5, "cohesive_energy_eV_per_atom": 3.62, "band_gap_eV": 0.39, "gap_is_direct": false, "least_direct_gap_eV": 0.46, "density_g_per_cm3": 5.34, "volume_Å3_per_atom": 39.29, "magnetic_order": "none", "formation_energy_with_spin_orbit_eV_per_atom": -0.865, "band_gap_with_spin_orbit_eV": 0.35, "least_direct_gap_with_spin_orbit_eV": 0.42, "dimensions_of_bonding": 3, "is_polar": false, "nearest_neighbours_Å": {"Sn–Sb": 2.77, "Ba–Sb": 3.45}, "neighbours": {"Ba1": "6 Sb (2 at 3.54, 2 at 3.56 and 2 at 3.68 Å) [octahedron, angles 83 to 97°]", "Ba2": "6 Sb (2 at 3.53, 2 at 3.59 and 2 at 3.62 Å)", "Ba3": "6 Sb (2 at 3.45, 2 at 3.55 and 2 at 3.58 Å) and 2 Sn at 4.00 Å", "Sn": "3 Sb (1 at 2.77, 1 at 2.87 and 1 at 2.88 Å), 1 Sn at 2.82 Å and 2 Ba at 4.00 and 4.07 Å [1 more Sn at 3.64 Å]", "Sb1": "1 Sn at 2.77 Å and 5 Ba at 3.45 to 3.56 Å", "Sb2": "2 Sn at 2.87 and 2.88 Å (79° apart) and 4 Ba at 3.58 to 3.68 Å"}, "lowest_mixture_of_other_formulas": [{"formula": "Ba5Sn2Sb6", "space_group": "Pbam", "share_of_atoms": 0.481, "formation_energy_eV_per_atom": -0.99, "structure_is_by_analogy": true}, {"formula": "Ba2Sb3", "space_group": "P2_1/c", "share_of_atoms": 0.37, "formation_energy_eV_per_atom": -1.057, "structure_is_from": "the Materials Project"}, {"formula": "Sn", "share_of_atoms": 0.148}], "energy_above_that_mixture_meV_per_atom": 5}, "notes_on_the_results": {"notes": ["With a gap as narrow as this crystal's, r²SCAN+rVV10 can put the wrong valley lowest, as it does in Ge.", "Learned potentials relaxed some other structures of this formula and put them higher, and DFT didn't calculate them, so one may still be lower. The nearest is in space group C2/m, and is estimated to lie about 40 meV per atom higher.", "The relaxed crystal is itself among the listed phases, one built by analogy with a form of Ba₃Si₂As₄.", "No moments survive from a start with parallel spins.", "The band gap is indirect, from Γ to a point near k = (0.18, 0, 0.29). The least direct gap lies at Γ. Here k is in the reciprocal axes of the conventional cell.", "Spin–orbit coupling changes the gap by at most a third, and on average narrows the direct gaps by under a third of the least one, so the bands are taken not to be inverted by it.", "In r²SCAN+rVV10, a gap as narrow as this crystal's is often half the real one, or less."], "on_the_method": {"known_error": "On compounds with a large volume per atom in our tests, it missed measured formation enthalpies by 0.06 eV per atom and volumes by 1.7% on average. Its competing phases and elements may have used any of our builds. Put on one zero, their energies agreed within 0.13 meV per atom in nine of ten, but about one magnetic run in fifty ended in another state."}}, "run_times": {"relaxation_and_ground_state": ["The learned potential PET-MAD, first guess at the structure, which DFT may not use (18 atoms): 18 s on 4 vCPUs (AMD EPYC).", "r²SCAN+rVV10 single point, 2 runs (18 atoms): 6 s (3×3×3 k-mesh) and 15 s (16 k-points, spin-polarised) on 16 vCPUs.", "r²SCAN+rVV10 relaxation, 2 runs (18 atoms): 21 s (60 k-points, 2 steps) and 27 s (36 k-points, 7 steps) on 16 vCPUs.", "r²SCAN+rVV10 single point with band energies, 3 runs (18 atoms, 36 k-points): from 18 s (bands at 17 k-points) to 37 s (bands at 91 k-points) on 16 vCPUs, summing to 81 s.", "r²SCAN+rVV10+SOC single point with band energies, 2 runs (18 atoms, 3×3×3 k-mesh): 29 s (with a search for the band edges over many further k-points) and 30 s (bands at 13 k-points) on 16 vCPUs (AMD EPYC).", "Together these used 57 vCPU-minutes."]}}